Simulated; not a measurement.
{"formula": "C6H2Cl4", "space_group": "P2_1/c", "property": "spin–orbit splittings at the band edges", "method": {"name": "r²SCAN with spin–orbit coupling", "program": "dft", "known_error": "In our tests on 11 semiconductors with no atom heavier than tellurium, r²SCAN's split-off energies were typically 5% under the measured ones (in Carrier and Wei, arXiv:cond-mat/0403409), while its gaps are usually too narrow, and its spin splittings have had only one test against measurement (Sakano et al., arXiv:1205.3005)."}, "notes": ["The bands, and so the gap, were made self-consistent with spin–orbit coupling, with no atom moved.", "The crystal has an inversion, which with time reversal keeps every level twofold, so no band's spins are split.", "Coordinates of k are in the reciprocal axes of the conventional cell.", "The remaining notes are on the crystal's structure and ground state.", "In a crystal of molecules, the gap in r²SCAN+rVV10 was typically 35 to 45% narrower than by G₀W₀ in our tests."], "values": {"r²SCAN_gap_without_the_coupling_eV": 3.7, "r²SCAN_gap_with_the_coupling_eV": 3.7, "valence_top_at": "Γ", "conduction_bottom_at": "zone-boundary point k = (0.5, 0, 0)", "valence_spin_splitting_meV": 0, "valence_spin_splitting_coefficient_α_eV_Å": 0, "conduction_spin_splitting_meV": 0, "conduction_spin_splitting_coefficient_α_eV_Å": 0}, "structure": {"cell": {"a": 3.723, "b": 10.341, "c": 9.65, "beta": 102.61}, "sites": [["C", "4e", 0.0088, 0.1285, 0.0432], ["C", "4e", 0.1897, 0.5938, 0.5908], ["C", "4e", 0.1986, 0.0343, 0.1344], ["H", "4e", 0.3375, 0.6667, 0.6613], ["Cl", "4e", 0.0179, 0.2117, 0.5936], ["Cl", "4e", 0.4457, 0.0742, 0.3012]], "relaxed_in": "r²SCAN+rVV10", "starting_structure": "a measured one, of the deuterated compound, from the Crystallography Open Database"}, "ground_state": {"method": "r²SCAN+rVV10", "program": "dft", "energy_above_hull_meV_per_atom": 159, "magnetic_order": "none"}, "notes_on_the_results": {"notes": ["Without the coupling, neither edge is a threefold level that lies clear of the other bands, so no split-off energy is given.", "The remaining notes are on the crystal's structure and ground state.", "Its volume ends 6% smaller than in the measured structure from which it began. The calculation leaves out thermal and zero-point expansion."]}, "run_times": {"this_property": ["r²SCAN single point (24 atoms, 36 k-points): 13 s on 4 vCPUs (AMD EPYC).", "r²SCAN single point (24 atoms, 120 k-points): 8 s on 16 vCPUs (AMD EPYC).", "r²SCAN single point with band energies, 2 runs (24 atoms, 36 k-points): 7 s (bands at 24 k-points) and 13 s (bands at 93 k-points) on 16 vCPUs (AMD EPYC).", "r²SCAN single point with band energies (24 atoms, 36 k-points, bands at 9 k-points): 14 s on 4 vCPUs (AMD EPYC).", "r²SCAN+SOC single point with band energies (24 atoms, 36 k-points, with a search for the band edges over many further k-points): 14 s on 16 vCPUs (AMD EPYC).", "Together these used 13 vCPU-minutes."]}}